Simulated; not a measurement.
{"fragment": "CH2NH", "formula": "CH3N", "face": "tetragonal MoSi₂(110)", "about": "Part of a network of reactions for the thermal atomic layer deposition of MoSi2 on itself. The slab was cut from the crystal at rev-vdW-DF2's lattice (a = 3.215, c = 7.867 Å), and is 6.8 Å thick, with its lowest 50% of atoms held and Mo and Si outermost. In rev-vdW-DF2 its surface energy is 8% above that of the lowest face that was tried, (112), at chemical potentials midway between those of the film's equilibria with its two neighbouring solids. In rev-vdW-DF2's tests of this slab with Cl, CO and an adatom, a finer k-mesh than the energies' moved an energy of adsorption by up to 0.005 eV (0.2%), a wider cell (where the site was the same) by 0.007 eV (0.3%), and more held layers by 0.04 eV (2.1%), where the percentages are of those energies' mean size. The film is taken to be this form of the crystal, though it may grow in another, or be amorphous.", "method": "Plane-wave PAW DFT. rev-vdW-DF2 made the structures and vibrations, from starts that learned potentials proposed, and r²SCAN+rVV10, optB88-vdW and RPBE are single points on those structures. optB88-vdW is close kin to rev-vdW-DF2, so their agreement shows little, and RPBE has no dispersion, so it binds large fragments too weakly. A star marks what is adsorbed. Each fragment is alone in its cell on a clean face, where a film that grows is crowded and rough. Energies are electronic, with no zero-point energy unless they say so. The slab is Mo28Si56, with its lowest 42 atoms held, in a cell of 1.25 nm² by 25 Å, with a dipole correction. Its k-mesh is 2×2 shifted for structures and 3×3 for energies, which are extrapolated from a Gaussian smearing of 0.2 eV. Each energy had a search for lower electronic states. rev-vdW-DF2's also tested for a magnet, and the other methods have spin only where it found one. Free molecules and solids were relaxed in rev-vdW-DF2 too, in cells and meshes of their own, and each method has one cutoff for them and the slab. Atoms count as bonded within 1.22 times the sum of their covalent radii plus 0.1 Å, and hollows of different stacking aren't told apart. Wavenumbers are with the slab held still, so by the reduced mass the stretch of a bond to one of its atoms is too low, by up to about half where that atom is much the lighter.", "search": "The learned potential PET-MAD relaxed 40 starts, which were made by docking it at random sites. It then tried 16 changes to the lowest. Another learned potential relaxed 96 more starts. DFT relaxed 4 of the proposed structures.", "known_errors": ["Against 9 binding energies of H, O and small molecules on Ru, Rh and Ir, derived from measurements, the mean absolute error was 0.33 eV (29% of the mean size) in rev-vdW-DF2, 0.49 (43%) in r²SCAN+rVV10, 0.33 (29%) in optB88-vdW and 0.29 (25%) in RPBE. In rev-vdW-DF2, all of them were too strong. RPBE's error is mostly that of NH₃ and two alkanes, which it binds too weakly or not at all. In rev-vdW-DF2, 7 differences between them of over 0.2 eV (0.61 on average) were 25% off, and 100% had the right sign. So rev-vdW-DF2 missed our pass mark (0.2 eV and 25%, with differences under 50% off and 85% right in sign). Trends between faces are barely tested. No measured case had a halogen, a precursor or a large ligand, or was on Mo or a compound.", "A random 75 early fragments were searched again, about three times as hard and from another seed. In rev-vdW-DF2 that found a state over 0.1 eV lower (3% of a mean formation energy) in 6 of them, by at most 0.8 eV. The larger ones among them had had about 50 to 65 starts on PET-MAD, where later ones have 112."], "adsorption_energy_eV": {"reaction": "CH2NH(g) → CH2NH*", "rev-vdW-DF2": -2.16, "r²SCAN+rVV10": -2.39, "optB88-vdW": -2.09, "RPBE": -1.24, "range": "1.15 eV, 58% of their mean size (0.30 eV without RPBE)", "signs": "agree"}, "formation_energy_eV": {"reaction": "CH4(g) + NH3(g) → CH2NH* + 2 H2(g)", "rev-vdW-DF2": 0.24, "r²SCAN+rVV10": 0.3, "optB88-vdW": 0.26, "RPBE": 1.22, "range": "0.98 eV, 194% of their mean size (0.06 eV without RPBE)", "signs": "agree"}, "desorption": {"about": "Whole, by detailed balance with an ideal gas, assuming that every collision sticks with no barrier, on 15 sites a nm². It may react sooner. The adsorbate's atoms vibrate harmonically on a rigid slab, with imaginary modes and those under 50 cm⁻¹ raised to that, which understates the entropy of what is loosely bound.", "°C": [200, 300, 400], "rev-vdW-DF2_zero_point_change_on_adsorbing_eV": 0.06, "free_energy_of_adsorption_at_10_Pa_eV": {"rev-vdW-DF2": [-0.8, -0.52, -0.25], "r²SCAN+rVV10": [-1.03, -0.75, -0.47], "optB88-vdW": [-0.72, -0.44, -0.17], "RPBE": [0.12, 0.4, 0.68]}, "log10_rate_constant_per_s": {"rev-vdW-DF2": [-4.4, -0.5, 2.2], "r²SCAN+rVV10": [-6.8, -2.4, 0.6], "optB88-vdW": [-3.5, 0.2, 2.8], "RPBE": [5.5, 7.7, 9.2], "range": [12.3, 10.1, 8.6], "range_without_RPBE": [3.3, 2.6, 2.2]}}, "in_rev-vdW-DF2": {"bonded": "C to 1 Mo and 1 Si; N to 1 Mo and 1 Si", "bonds_to_the_slab_Å": {"C1–Si(s)": [1.95], "C1–Mo(s)": [2.67], "N4–Si(s)": [1.84], "N4–Mo(s)": [2.31]}, "own_bonds_Å": {"C1–H2": 1.1, "C1–H3": 1.15, "C1–N4": 1.47, "N4–H5": 1.03}, "bader_charge_e": -1.36, "bader_charges_e": {"C1": -0.33, "H2": 0.05, "H3": -0.05, "N4": -1.4, "H5": 0.36}, "work_function_eV": {"clean": 4.45, "with_it": 4.07}, "d_band_centre_of_the_bonded_atoms_when_clean_eV": -0.11, "largest_move_of_a_slab_atom_Å": 0.21, "wavenumbers_cm-1": "206 329 361 490 542 645 747 1003 1062 1093 1245 1395 2462 2948 3331", "poses_and_their_eV_above_it_on_the_structures_mesh": [["C to 1 Mo and 1 Si; N to 1 Mo and 1 Si", 0.0], ["C to 1 Mo; N to 1 Mo and 1 Si", 0.39], ["C to 1 Mo and 1 Si; H to 1 Mo; N to 1 Mo and 1 Si", 0.53], ["N to 1 Mo", 0.62]], "structure_Å": "C1 0.00 0.00 1.65; H2 0.72 0.13 2.47; H3 -0.58 -0.95 1.93; N4 -0.89 1.14 1.43; H5 -1.42 1.47 2.25; Si(s) 0.98 0.10 -0.03; Mo(s) -0.86 -1.85 -0.07; Si(s) -1.89 0.68 -0.04; Mo(s) -0.03 2.70 -0.04"}, "run_times": ["a search for a fragment's poses with the learned potential PET-MAD (89 atoms): 184 s on 16 vCPUs (Intel Xeon).", "relaxations with a learned potential, and not DFT (89 atoms): 11 s on one shared H100.", "rev-vdW-DF2 relaxation of a slab, 5 runs (84 to 89 atoms): 23 to 121 s each on 16 vCPUs (AMD EPYC, Intel Xeon).", "rev-vdW-DF2 single point on a slab, with a search for lower electronic states, 3 runs (84 to 89 atoms): 23 to 609 s each on 16 vCPUs (AMD EPYC).", "r²SCAN+rVV10 single point on a slab, with a search for lower electronic states, 2 runs (84 to 89 atoms): 89 to 137 s each on 16 vCPUs (AMD EPYC).", "optB88-vdW single point on a slab, with a search for lower electronic states, 2 runs (84 to 89 atoms): 34 to 49 s each on 16 vCPUs (AMD EPYC).", "RPBE single point on a slab, with a search for lower electronic states, 2 runs (84 to 89 atoms): 30 to 37 s each on 16 vCPUs (AMD EPYC).", "rev-vdW-DF2 force constants of an adsorbate by finite differences in the DFT code (89 atoms): 1,470 s on 16 vCPUs (Intel Xeon)."]}